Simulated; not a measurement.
{"formula": "CaGa2As2", "space_group": "P6_3/mmc", "property": "point defect", "of": {"defect": "interstitial H"}, "method": {"name": "r²SCAN supercell at one k-point, searched from several starting structures in PBEsol, corrected for its size, and set against HSE06's band edges", "program": "VASP 6.6.1, with our DFT code for the band edges and the permittivity, and pydefect 0.10.1 for the correction", "known_error": "Hydrogen's levels were 0.07 eV from measured ones on average in eight semiconductors; formation energies were 0.5 eV off for Schottky and Frenkel pairs, nearly all in halides, and a like calculation of neutral oxygen vacancies was 0.8 eV off."}, "notes": ["H₂ is taken as no richer than at 1000 K and 1 bar, and all else is at 0 K.", "Only its likeliest places were calculated, so a lower one may have been missed. Only the nearest neighbours are listed, so longer bonds may be left out."], "caution": "Some of these results are doubtful; see the notes after them.", "values": {"host_band_gap_eV": 0.48, "stable_charges": [0, -1], "transition_levels": [{"charges": "0/-1", "above_valence_band_eV": 0.01, "below_conduction_band_eV": 0.47, "kind": "shallow acceptor"}], "formation_energy_with_fermi_level_at_valence_band_top_eV": {"+1": 1.88, "0": 1.65, "-1": 1.66}, "formation_energy_with_fermi_level_in_mid_gap_eV": 1.42, "growth_for_these_energies": {"favours_the_defect": "most", "chemical_potentials_from_elements_at_0_K_eV": {"H": -0.71}, "in_equilibrium_with": ["H₂ gas at 1000 K and 1 bar"]}}, "structure": {"cell": {"a": 3.975, "c": 16.729}, "sites": [["Ca", "2a", 0, 0, 0], ["Ga", "4f", "1/3", "2/3", 0.1769], ["As", "4f", "1/3", "2/3", 0.6153]], "relaxed_in": "r²SCAN", "starting_structure": "a guess, made by putting other elements into another crystal's structure, and relaxing or resizing it with learned potentials"}, "ground_state": {"method": "r²SCAN", "program": "our DFT code", "energy_above_hull_meV_per_atom": 0, "magnetic_order": "none"}, "notes_on_the_results": {"notes": ["Charges from +1 to −1 were calculated, in a supercell of 70 atoms whose images lie 10.5 Å apart. There, at one mean-value k-point, away from Γ, VASP relaxed twelve defect structures with PBEsol, and then, with r²SCAN, the best at each charge that the defect held. A relaxation stops, often at its first step in the second functional, once it is predicted to gain under 4 meV more in the first or 8 meV in the second, and that gain is counted. One that runs out of steps may have up to 50 meV left. The size correction (after Kumagai and Oba) uses a static permittivity of 16 to 20 by axis, from our DFT code's perturbation theory with r²SCAN. That functional gives this crystal a direct gap of only 0.44 eV, so the permittivity is a rough one, from a coarse k-mesh that avoids the points of high symmetry.", "Aligned by the mean electrostatic potential, HSE06's valence-band top lies 0.09 eV below r²SCAN's, and its conduction-band bottom 0.14 eV above r²SCAN's, whose gap is 0.25 eV with the supercell's settings. Unless it is said below, a deep level stays put while those edges move, so its depth changes by that edge's shift.", "The level (0/−1) is shallow: no deeper state of its hole was found by a search that began in PBEsol, and a hydrogen-like model with a calculated band mass of 0.15 free-electron masses binds it by under 0.01 eV. No positive state was found to be stable in the gap (though the crossing (+1/−1) lies only 0.11 eV inside the valence band).", "At a charge of −1, it has 1 Ga at 1.66 Å, and one Ga atom has moved 0.9 Å towards it.", "At a charge of +1 it or the atoms near it can rearrange, but the best such structure that was found misses being stable by 0.23 eV where it comes nearest: it has 2 Ga at 1.63 Å.", "The remaining notes are on the crystal's structure and ground state.", "In r²SCAN, a gap as narrow as this crystal's is often half the real one, or less."]}, "run_times": {"this_property": ["Our DFT code, r²SCAN single point (10 atoms, 72 k-points): 11 s on 4 vCPUs (Intel Xeon).", "Our DFT code, HSE06 single point with band energies, 2 runs (10 atoms, 98 k-points): 47 s (bands at 1 k-point) and 58 s (bands at 3 k-points) on 16 vCPUs (AMD EPYC).", "Our DFT code, r²SCAN single point with band energies (10 atoms, 128 k-points, bands at 4 k-points): 11 s on 4 vCPUs (Intel Xeon).", "Our DFT code, r²SCAN DFPT permittivity and Born charges with their ground state (10 atoms, 72 k-points): 87 s on 16 vCPUs (AMD EPYC).", "Our DFT code, r²SCAN DFPT Γ-point phonons with their ground state (10 atoms, 72 k-points): 12 min on 16 vCPUs (Intel Xeon).", "pydefect, finite-size charge corrections, 12 runs: 2 to 4 s each on 4 vCPUs (Intel Xeon), summing to 28 s.", "Its runs, timed or not, include those on the perfect crystal, and any on an element, but not those behind its hull of competing phases."]}}